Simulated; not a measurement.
{"material": "Aea2 Si₂CN₄(100) on P4/mmm TiAl(101)", "what": "A dielectric film's permittivity, and the inverse capacitance of its ideal interface, calculated in r²SCAN+rVV10", "check_against_measurements": "The interface capacitance from this method failed its check against measurements, so it is only an ideal, abrupt interface's and shouldn't be taken for a real device's. On six measured capacitors it did worse than guessing, being about 60 m²/F too low for two of amorphous Al₂O₃, for which sapphire stood in, and from 7 too low to 9 too high for the others. The permittivities were far better than guessing, but also missed the bars that were set beforehand: the static one through a few crystals with soft modes, and the electronic one narrowly.", "cell": {"method": "Both lattices are from r²SCAN+rVV10 in VASP, and the electrode is strained to fit the film. This is the pair's smallest fit, whose faces needn't be those that would grow. The learned potential PET-MAD, with D3's dispersion, relaxed 32 placings and chose the endings and how the two lie. r²SCAN+rVV10 in our DFT code then relaxed the stack to 0.01 eV/Å, within any symmetry that it nearly had, and with the electrode's last 3 Å held where that potential left it. The DFT runs have no spin. It wasn't searched for unstable modes, and nothing tests whether the two would react.", "film": {"bulk_lattice_lengths_A": [5.447, 13.937, 4.835], "atoms": 126, "thickness_between_outer_atoms_A": 23.1, "plane_at_the_interface_before_relaxing": "2 Si and 2 N"}, "electrode": {"bulk_lattice_lengths_A": [2.806, 2.806, 4.061], "atoms": 50, "thickness_between_outer_atoms_A": 9.8, "plane_at_the_interface_before_relaxing": "5 Ti and 5 Al", "strain_in_the_plane": "−0.7% and −2.1%"}, "shortest_distance_across": "2.04 Å, from the electrode's Ti to the film's N"}, "definitions": "The permittivity is along the film's normal. For a film of thickness t, 1/C per area is t/(ε ε₀) plus this one interface's inverse capacitance, and a capacitor's other interface adds its own. t counts from where the film would begin if all its atoms had the density of its middle, and each Å by which that plane is moved into the film adds 11.29/ε m²/F. A negative value only means that the film acts thinner than t. The added oxide thickness is the same quantity in Å of SiO₂. The electrode's imperfect screening is included. A small part of that, the Fermi level's rise within its bands, was worked out from its levels outside the program. Here t counts from 0.78 Å above the electrode's highest atom. Our DFT code's own output counts t from the input's dielectric_boundary, midway between the two sides, and lacks that small part, so it prints another value.", "with_relaxed_ions": {"method": "r²SCAN+rVV10, on 6×2 k-points with 0.15 eV of Gaussian smearing. A charged sheet over the film draws in 3×10¹² electrons per cm², and the values come from a straight line through the potential's change in the film. The ions relax in its field, at 0 K, with the film free along its normal and in shear but clamped in its plane. Constant forces cancel those that the first relaxation left.", "program": "Our DFT code (PAW, 500 eV)", "known_error": "The permittivity was a median of 4% from measurements at room temperature, on 39 crystals, but four of the five measured above 30 came out 18 to 110% too high. The inverse capacitance failed its check, and in trials on about 40 stacks a thicker film, a tighter relaxation or an electrode's finer k-mesh moved it by up to 0.8 m²/F, but for one that then fell into another structure.", "errors_from_the_lines_bend_and_any_leak_alone": {"permittivity": 0.01, "inverse_capacitance_m2_per_F": 0.07}, "static_permittivity": 5.12, "inverse_interface_capacitance_m2_per_F": -1.7, "added_oxide_thickness_A": -0.6}, "with_frozen_ions": {"method": "r²SCAN+rVV10, on 6×2 k-points with 0.15 eV of Gaussian smearing. A charged sheet over the film draws in 3×10¹² electrons per cm², and the values come from a straight line through the potential's change in the film. The ions are frozen.", "program": "Our DFT code (PAW, 500 eV)", "known_error": "The permittivity was 5% too high on average, against 36 measured crystals. This inverse capacitance wasn't compared with measurements. A k-mesh twice as fine moved it by up to 0.3 m²/F on ten electrodes. VASP repeated it within 0.5 on five of the six stacks that had a value in both codes.", "errors_from_the_lines_bend_and_any_leak_alone": {"permittivity": 0.006, "inverse_capacitance_m2_per_F": 0.1}, "electronic_permittivity": 2.89, "inverse_interface_capacitance_m2_per_F": -2.4, "added_oxide_thickness_A": -0.8}, "bulk_crystal": {"method": "The dielectric response of the film's bulk crystal in r²SCAN+rVV10, along the film's normal, at 0 K and in a fixed cell", "program": "our DFT code", "known_error": "Against measurements, the electronic value was 5% too high on average (41 crystals). The static one was a median of 5% off (43), but up to 60% too high where a mode is soft, and over three times too high in rutile.", "pressure_at_this_lattice_GPa": -0.2, "static_permittivity": 5.17, "electronic_permittivity": 2.85}, "structure": {"about": "As relaxed above. The first 126 atoms are the film's.", "cell_in_the_plane_A": [[4.835, 0.0], [0.0, 13.937]], "symbols": "N Si N C N Si N N Si N C N Si N N Si N C N Si N N Si N C N Si N N Si N C N Si N N Si N C N Si N N Si N C N Si N N Si N C N Si N N Si N C N Si N N Si N C N Si N N Si N C N Si N N Si N C N Si N N Si N C N Si N N Si N C N Si N N Si N C N Si N N Si N C N Si N N Si N C N Si N N Si N C N Si N Ti Al Ti Al Ti Al Ti Al Ti Al Ti Al Ti Al Ti Al Ti Al Ti Al Ti Al Ti Al Ti Al Ti Al Ti Al Ti Al Ti Al Ti Al Ti Al Ti Al Ti Al Ti Al Ti Al Ti Al Ti Al", "positions_A": "4.44 1.59 40.15; 2.95 1.23 39.67; 2.26 -0.27 39.77; 2.50 12.47 39.71; 5.01 4.32 39.68; 5.15 2.69 39.13; 2.01 2.39 38.85; 4.43 2.64 37.52; 2.76 3.03 37.40; 2.49 4.70 37.25; 4.99 12.82 36.89; 4.95 0.04 36.55; 0.34 1.71 36.27; 2.01 2.13 36.12; 4.44 2.15 34.77; 2.75 1.86 34.59; 2.44 0.27 34.07; 2.52 -0.93 34.14; 4.87 4.83 34.22; 0.33 3.26 33.66; 2.02 2.95 33.47; 4.42 3.02 32.12; 2.75 3.43 31.98; 2.51 5.09 31.75; 4.99 -0.72 31.41; 4.92 0.44 31.09; 0.33 2.11 30.86; 2.00 2.51 30.72; 4.42 2.59 29.38; 2.74 2.28 29.18; 2.44 0.70 28.62; 2.53 -0.50 28.72; 4.85 5.27 28.83; 0.32 3.70 28.28; 2.00 3.39 28.08; 4.41 3.47 26.73; 2.74 3.87 26.60; 2.49 5.54 26.37; 5.00 -0.27 26.03; 4.90 0.88 25.71; 0.31 2.55 25.47; 1.98 2.96 25.34; 4.40 3.03 23.99; 2.72 2.72 23.79; 2.42 1.13 23.25; 2.54 -0.06 23.34; 4.85 5.71 23.49; 0.30 4.15 22.90; 1.98 3.82 22.69; 4.39 3.95 21.36; 2.71 4.32 21.21; 2.44 5.98 21.01; 5.04 0.16 20.73; 4.93 1.34 20.51; 5.14 2.99 20.15; 1.95 3.42 19.93; 4.36 3.37 18.64; 2.71 2.90 18.46; 2.50 1.21 18.41; 2.89 0.07 18.39; 0.56 5.95 17.73; 5.19 4.30 17.45; 1.93 3.61 17.09; 2.10 8.56 40.14; 0.60 8.20 39.67; 4.73 6.71 39.79; 4.91 5.50 39.73; 2.66 11.29 39.66; 2.81 9.66 39.11; 4.49 9.36 38.84; 2.09 9.61 37.50; 0.42 9.99 37.39; 4.98 11.66 37.24; 2.57 5.85 36.89; 2.60 7.01 36.54; 2.83 8.68 36.26; 4.51 9.09 36.11; 2.10 9.12 34.76; 0.42 8.83 34.58; 4.94 7.24 34.05; 4.94 6.04 34.13; 2.54 11.80 34.21; 2.84 10.23 33.65; 4.52 9.92 33.46; 2.10 9.99 32.11; 0.43 10.39 31.97; 5.02 12.06 31.74; 2.58 6.25 31.42; 2.60 7.41 31.08; 2.85 9.08 30.85; 4.52 9.48 30.71; 2.11 9.56 29.36; 0.43 9.25 29.17; 4.97 7.67 28.61; 4.94 6.47 28.72; 2.56 12.24 28.82; 2.86 10.66 28.26; 4.54 10.36 28.07; 2.12 10.44 26.72; 0.45 10.84 26.58; 5.04 12.50 26.36; 2.59 6.69 26.03; 2.63 7.85 25.69; 2.87 9.52 25.46; 4.54 9.92 25.31; 2.14 9.99 23.97; 0.46 9.69 23.78; 4.99 8.11 23.23; 4.95 6.91 23.36; 2.60 12.67 23.43; 2.88 11.10 22.87; 4.56 10.78 22.66; 2.15 10.86 21.32; 0.48 11.25 21.17; 5.10 12.92 20.96; 2.58 7.13 20.66; 2.66 8.28 20.33; 2.89 9.94 20.07; 4.57 10.32 19.90; 2.13 10.39 18.60; 0.50 9.95 18.39; 0.43 8.35 17.82; 0.49 7.16 17.32; 3.26 12.85 18.35; 2.92 11.41 17.42; 4.52 10.70 17.04; 3.94 0.30 6.13; 1.54 1.69 6.00; 0.69 0.30 8.43; 3.11 1.69 8.40; 2.26 0.30 10.70; 4.69 1.72 10.71; 3.87 0.30 12.92; 1.44 1.71 12.99; 0.61 0.32 15.19; 3.07 1.64 15.26; 3.94 3.08 6.13; 1.54 4.48 6.00; 0.69 3.09 8.43; 3.11 4.48 8.40; 2.28 3.10 10.72; 4.70 4.49 10.75; 3.81 3.12 13.06; 1.41 4.51 13.10; 0.69 3.06 15.29; 3.04 4.42 15.58; 3.94 5.87 6.13; 1.54 7.26 6.00; 0.69 5.87 8.43; 3.11 7.27 8.40; 2.28 5.87 10.74; 4.69 7.26 10.74; 3.81 5.88 13.07; 1.44 7.29 13.12; 0.49 6.00 15.48; 2.91 7.28 15.33; 3.94 8.66 6.13; 1.54 10.05 6.00; 0.69 8.66 8.43; 3.11 10.06 8.40; 2.26 8.65 10.77; 4.69 10.05 10.74; 3.90 8.63 13.05; 1.44 10.04 13.08; 0.43 8.69 15.81; 2.93 9.97 15.26; 3.94 11.45 6.13; 1.54 12.84 6.00; 0.69 11.45 8.43; 3.11 12.84 8.40; 2.28 11.44 10.72; 4.69 12.82 10.71; 3.85 11.41 13.10; 1.44 12.82 13.02; 0.75 11.49 15.48; 3.04 12.92 15.23"}, "run_times": ["structure search with the learned potential PET-MAD and D3 (176 atoms): 759 s on 16 vCPUs (AMD EPYC).", "r²SCAN+rVV10 relaxation of the stack in our DFT code (176 atoms): 601 s on 32 vCPUs (AMD EPYC).", "r²SCAN+rVV10 gating of the stack with frozen ions in our DFT code (176 atoms): 675 s on 16 vCPUs (AMD EPYC).", "r²SCAN+rVV10 gating of the stack with relaxed ions in our DFT code (176 atoms): 1,757 s on 32 vCPUs (AMD EPYC).", "r²SCAN+rVV10 dielectric response of the bulk crystal in our DFT code (14 atoms): 118 s on 16 vCPUs (AMD EPYC)."]}